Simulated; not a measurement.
{"formula": "Pt6B", "space_group": "C2/c", "property": "surface energy and work function", "of": {"face": "(0 0 1)", "termination": "3 Pt, with B at 1.20 Å beneath it as cut"}, "method": {"name": "r²SCAN on a slab", "program": "dft", "known_error": "In our r²SCAN tests, work functions were 0.2 eV too low on average and up to 0.7 (37 faces of 16 crystals), and five elements' mean surface energies within 21% of measurement; compounds' are untested."}, "notes": ["The surface stress is rough: in our test on one face of a metal, it went from 0.8 to 1.9 N/m with the mesh and the thickness.", "The cut breaks 41.9 Pt–Pt (2.78 to 2.90 Å) bonds per nm², for the two new faces together.", "The slab is bare and stoichiometric. A learned potential (PET-OMat) chose its cut and starting positions, from which r²SCAN relaxed it. A reconstruction may have been missed, and no other thickness was tried.", "The values leave out spin–orbit coupling."], "caution": "The crystal's structure or ground state is in some doubt; see the notes after the results.", "structure": {"cell": {"a": 5.006, "b": 8.58, "c": 9.505, "beta": 99.73}, "sites": [["Pt", "8f", 0.1144, 0.0809, 0.1223], ["Pt", "8f", 0.1307, 0.4086, 0.1206], ["Pt", "8f", 0.1304, 0.2468, 0.6217], ["B", "4e", 0, 0.5795, 0.25]], "relaxed_in": "r²SCAN", "starting_structure": "a calculated one, made by putting other elements into a structure from the Materials Project or the Crystallography Open Database and relaxing it with the learned potential PET-OMat", "slab": {"atoms": 28, "thickness_A": 18.7, "surface_cell": {"a": 4.97, "b": 4.97, "gamma": 119.5}}}, "values": {"surface_energy_J_per_m2": 1.57, "work_function_eV": 5.69, "tensile_surface_stress_averaged_over_directions_N_per_m": 6.0, "outer_atoms_move_out_from_slab_middle_A": {"Pt": 0.03}}, "ground_state": {"method": "r²SCAN", "program": "dft", "energy_above_hull_meV_per_atom": 40, "magnetic_order": "none"}, "notes_on_the_results": {"notes": ["The remaining notes are on the crystal's structure and ground state.", "Another structure of this formula, one from our own calculations in space group Cc, lies 31 meV per atom below the crystal."]}, "run_times": {"this_property": ["The learned potential PET-OMat, first guess at the structure, which DFT may not use (14 atoms): 7 s on 4 vCPUs (AMD EPYC).", "The learned potential PET-OMat, screening and relaxations of candidate slabs, 3 runs (at most 112 atoms): from 61 s (1 face) to 4.8 min (16 faces) on 16 vCPUs, summing to 7.5 min.", "r²SCAN relaxation in a fixed cell, 4 runs (cell with vacuum): from 91 s (28 atoms, 64 k-points, 8 steps) to 1.9 min (42 atoms, 32 k-points, 5 steps) on 16 vCPUs, summing to 7.0 min.", "r²SCAN single point, 2 runs: 3 s (14 atoms, 847 k-points) and 4 s (28 atoms, 121 k-points, cell with vacuum) on one H100 GPU.", "r²SCAN single point, 5 runs: from 42 s (14 atoms, 1,056 k-points) to 91 s (42 atoms, 66 k-points, cell with vacuum) on 16 vCPUs (AMD EPYC), summing to 5.2 min.", "Together these used 5.2 vCPU-hours and 7 s of an H100.", "These runs were for 4 cuts of its faces together."]}}